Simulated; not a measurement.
{"material": "amorphous SiO₂/largely crystalline HfO₂ with an oxide layer of 75% Tl and 25% Al", "family": "dipole layers between amorphous silica and largely crystalline hafnia", "design": {"dopant": "Al", "codopant": "Tl", "share": 75}, "added_cations_1e14_per_cm2": {"Al": 1.81, "Tl": 5.44}, "method": "Learned potentials made this structure. NEP89 quenched the two films, and PET-MAD relaxed them, and then, with every mass set to 25 u, melted the middle of the stack at 5000 K, held it at 3200 K for 4.5 ps, cooled it to 1400 K in 9 ps and then to 100 K, and relaxed it. r²SCAN at 500 eV (PAW, Γ point, dipole correction) then relaxed it for up to 12 steps, towards 0.12 eV/Å. Atoms tagged 0 stayed where the potentials put them, and those tagged 2 moved as one body. The undoped stacks' and crystalline oxides' values were calculated beforehand in the DFT code, with the same PAW files. A threshold shift is the vacuum step of a blank, which is the same stack with a layer of HfO₂, less this stack's.", "check_against_measurements": "This method missed its check: for six elements, differences between mean shifts were 0.32 V off, where 0.25 was allowed and predicting no change gives 0.44. That supports a large change's direction, and not its size. The other quantities are unchecked. Measured with Al alone, in other stacks: +40 mV for each 10¹⁴/cm² (Suarez-Segovia et al., IEEE Electron Device Letters), and +0.12 V for 0.56 nm of its oxide (Zheng et al., IEEE Transactions on Electron Devices, 2022). No measured shift was compared for Tl.", "limits": "There is no silicon channel, gate metal or fixed charge, and the layer was put at the interface by hand. The potentials have no explicit long-range electrostatics. PET-MAD's energies favour large dipoles more than r²SCAN's do, so it probably exaggerates differences between layers. The slab's free faces can set its gap. The melt's height is fixed by an assumed volume for each oxide, which the added thickness mostly repeats.", "note": "This is one small glass. Its step scatters from glass to glass by 0.6 to 1.2 V, depending on the layer, so only the mean of many is a prediction. A state's shares are as the DFT code divides it among the atoms, and another division would give other shares.", "zero_of_the_shifts": "The blank only adds HfO₂ to HfO₂, which should shift nothing, yet its vacuum step lies 0.26 ± 0.05 V from that of the stack with no layer, for an unknown cause. So the zero of these shifts is unsure by about that much, and those from the blank were mostly more negative than the measured ones.", "threshold_shift_of_all_cells_V": {"mean": -1.077, "standard_error": 0.091, "cells": 123, "mean_from_the_stack_with_no_layer": -0.815}, "r2SCAN": {"vacuum_step_hafnia_less_silica_eV": 0.376, "slab_gap_eV": 3.165, "highest_filled_state_shares": {"O": 0.64, "Si": 0.0, "Hf": 0.04, "Tl": 0.31, "Al": 0.0}, "lowest_empty_state_shares": {"O": 0.4, "Si": 0.04, "Hf": 0.01, "Tl": 0.55, "Al": 0.0}, "threshold_shift_V": -2.072, "largest_force_left_eV_per_angstrom": 0.109, "dopants": {"Al": {"effective_coordination_number": 4.39, "oxygen_bond_angstrom": 1.797, "share_of_its_oxygens_on_Si": 0.22, "share_of_its_oxygens_on_Hf": 0.78}, "Tl": {"effective_coordination_number": 3.41, "oxygen_bond_angstrom": 2.603, "share_of_its_oxygens_on_Si": 0.3, "share_of_its_oxygens_on_Hf": 0.75}}, "Si_O_Si_bridges": 46, "oxygens_on_one_Si": 4, "O_O_bonds": 0}, "structure_from_the_learned_potentials": {"cell_angstrom": [10.5, 10.5, 29.0], "elements": "O O O O O Si Si O O O O O O O Si O O Si O O O Si Si Si Si O O Si O O O Si O Si O O O O O O O Si O O O Si O Si O O Si Si O O Si O Si O O Si Si O O O Si O Si O O Si O Si O O O O Hf Hf O Hf Hf O O O O O O O O Hf O O Hf Hf O Hf O Hf Hf O O O Hf O Hf Hf O Hf O Hf O O O O Hf O Hf Hf O Hf O Hf O Hf O O O O O O O O O O O O O O O Hf Hf Hf O O Tl O O Tl Tl O Tl Al Tl Tl O O O Al", "tags": "00010000110000011110000101110100111110010010011010111110110100111001111021121221221111122221212221111121122211212212122211121112221211222121211211111111111111", "positions_angstrom": [[8.595, 2.858, 5.273], [7.49, 2.323, 7.583], [4.572, 2.184, 7.867], [4.217, 6.494, 11.895], [8.938, 7.068, 8.524], [7.246, 3.088, 6.174], [4.482, 1.883, 6.278], [7.182, 4.684, 6.456], [7.907, 3.003, 11.662], [5.345, 10.232, 9.0], [0.291, 10.341, 7.937], [3.583, 8.041, 5.821], [9.866, 8.601, 6.231], [5.073, 6.066, 6.385], [10.054, 2.414, 5.875], [9.956, 4.816, 11.614], [1.903, 5.308, 12.14], [4.914, 1.319, 9.196], [3.436, 0.795, 9.829], [5.875, 2.416, 5.594], [7.478, 7.368, 6.423], [3.532, 6.531, 6.425], [8.811, 2.454, 8.505], [4.104, 8.113, 11.765], [6.568, 6.095, 6.96], [8.901, 3.764, 9.411], [3.491, 8.794, 13.098], [4.313, 2.352, 13.212], [2.935, 6.519, 7.946], [3.387, 4.789, 10.016], [10.207, 0.818, 5.537], [3.209, 9.513, 6.409], [3.987, 3.768, 12.409], [0.186, 9.069, 11.722], [1.503, 9.996, 12.12], [3.391, 1.115, 12.607], [8.992, 1.153, 9.434], [2.65, 5.409, 5.611], [6.499, 6.269, 8.581], [5.89, 2.106, 10.203], [4.184, 0.282, 6.033], [2.167, 3.931, 6.152], [1.018, 5.762, 9.688], [8.343, 9.506, 8.05], [10.048, 2.59, 7.485], [7.684, 6.826, 9.599], [5.851, 1.977, 12.845], [9.527, 10.202, 8.947], [7.73, 5.637, 10.714], [0.786, 3.398, 5.449], [3.433, 5.077, 11.632], [2.708, 10.233, 13.216], [10.198, 9.502, 10.23], [3.289, 8.559, 10.406], [0.647, 5.891, 11.28], [2.064, 4.099, 7.787], [3.805, 9.715, 9.391], [2.528, 0.012, 14.788], [1.741, 9.798, 5.813], [8.588, 4.285, 10.902], [8.673, 8.107, 7.255], [3.147, 9.31, 8.011], [0.429, 7.445, 11.659], [5.432, 8.929, 11.46], [7.009, 9.133, 11.705], [3.262, 2.797, 5.748], [2.335, 5.307, 8.857], [7.602, 8.194, 10.476], [9.658, 9.533, 12.801], [6.79, 1.782, 11.547], [7.261, 8.65, 13.192], [0.245, 10.005, 6.347], [3.82, 2.73, 23.66], [10.052, 2.728, 20.052], [5.044, 7.438, 17.923], [1.378, 2.729, 23.721], [6.263, 2.516, 18.321], [2.527, 4.479, 23.295], [9.028, 7.978, 21.706], [8.309, 0.441, 17.138], [10.439, 6.228, 22.196], [9.068, 9.734, 23.657], [7.81, 6.45, 19.603], [10.35, 6.274, 20.09], [5.022, 4.33, 18.003], [1.57, 2.602, 16.265], [2.223, 8.045, 18.327], [9.068, 2.733, 23.659], [6.626, 2.731, 23.714], [2.526, 0.978, 23.294], [6.307, 0.981, 21.896], [2.365, 2.714, 19.787], [7.773, 4.48, 23.288], [6.32, 5.912, 18.315], [1.378, 9.727, 23.72], [10.441, 2.73, 22.191], [9.03, 0.987, 21.703], [9.499, 6.095, 16.08], [3.625, 4.417, 19.556], [2.164, 0.839, 18.074], [5.071, 6.092, 20.085], [9.948, 9.863, 20.064], [2.527, 7.977, 23.297], [4.067, 2.428, 14.784], [9.058, 4.686, 19.645], [5.189, 6.231, 22.186], [6.303, 4.481, 21.897], [7.774, 7.98, 23.289], [9.919, 7.365, 17.866], [0.965, 2.748, 18.245], [3.78, 0.981, 21.709], [7.908, 9.239, 18.158], [6.627, 6.231, 23.712], [3.82, 9.733, 23.666], [1.18, 6.269, 18.37], [3.778, 7.985, 21.71], [3.818, 7.799, 19.476], [7.776, 0.981, 23.286], [1.055, 0.98, 21.905], [10.442, 9.728, 22.19], [9.261, 4.422, 15.084], [3.053, 1.357, 16.234], [1.048, 6.235, 16.308], [5.189, 2.73, 22.188], [2.27, 4.48, 18.022], [10.229, 4.499, 18.049], [7.428, 4.079, 18.748], [1.053, 4.481, 21.909], [1.38, 6.228, 23.727], [3.823, 6.231, 23.663], [7.592, 1.262, 19.166], [6.628, 9.731, 23.714], [7.086, 1.919, 16.611], [4.437, 9.733, 19.939], [9.024, 4.487, 21.704], [3.776, 4.485, 21.707], [9.068, 6.23, 23.668], [4.967, 2.606, 20.039], [1.055, 7.975, 21.908], [3.607, 1.047, 19.507], [5.189, 9.732, 22.191], [8.971, 8.134, 19.418], [9.337, 7.511, 14.806], [6.305, 7.982, 21.898], [3.104, 5.219, 15.642], [8.576, 10.196, 15.358], [9.928, 1.26, 17.989], [1.35, 1.943, 10.774], [0.006, 2.787, 14.171], [4.564, 1.411, 17.69], [0.778, 9.164, 16.593], [9.25, 1.057, 19.812], [6.047, 8.456, 15.978], [6.893, 4.077, 14.995], [7.311, 0.249, 11.475], [7.465, 6.161, 16.695], [2.595, 6.133, 19.886], [8.718, 8.964, 14.137]]}, "structure_after_r2SCAN": {"cell_angstrom": [10.5, 10.5, 29.0], "elements": "O O O O O Si Si O O O O O O O Si O O Si O O O Si Si Si Si O O Si O O O Si O Si O O O O O O O Si O O O Si O Si O O Si Si O O Si O Si O O Si Si O O O Si O Si O O Si O Si O O O O Hf Hf O Hf Hf O O O O O O O O Hf O O Hf Hf O Hf O Hf Hf O O O Hf O Hf Hf O Hf O Hf O O O O Hf O Hf Hf O Hf O Hf O Hf O O O O O O O O O O O O O O O Hf Hf Hf O O Tl O O Tl Tl O Tl Al Tl Tl O O O Al", "tags": "00010000110000011110000101110100111110010010011010111110110100111001111021121221221111122221212221111121122211212212122211121112221211222121211211111111111111", "positions_angstrom": [[8.595, 2.858, 5.273], [7.49, 2.323, 7.583], [4.572, 2.184, 7.867], [4.21, 6.477, 11.886], [8.938, 7.068, 8.524], [7.246, 3.088, 6.174], [4.482, 1.883, 6.278], [7.182, 4.684, 6.456], [7.822, 3.021, 11.656], [5.317, 10.24, 8.998], [0.291, 10.341, 7.937], [3.583, 8.041, 5.821], [9.866, 8.601, 6.231], [5.073, 6.066, 6.385], [10.054, 2.414, 5.875], [9.939, 4.777, 11.585], [1.881, 5.315, 12.112], [4.865, 1.316, 9.206], [3.389, 0.785, 9.819], [5.875, 2.416, 5.594], [7.478, 7.368, 6.423], [3.532, 6.531, 6.425], [8.811, 2.454, 8.505], [4.066, 8.095, 11.74], [6.568, 6.095, 6.96], [8.849, 3.766, 9.406], [3.445, 8.771, 13.07], [4.212, 2.313, 13.218], [2.935, 6.519, 7.946], [3.381, 4.795, 10.01], [10.207, 0.818, 5.537], [3.209, 9.513, 6.409], [3.918, 3.723, 12.381], [0.104, 9.028, 11.724], [1.43, 9.944, 12.098], [3.321, 1.064, 12.58], [8.999, 1.155, 9.429], [2.65, 5.409, 5.611], [6.499, 6.269, 8.581], [5.813, 2.127, 10.216], [4.184, 0.282, 6.033], [2.167, 3.931, 6.152], [1.002, 5.749, 9.668], [8.343, 9.506, 8.05], [10.048, 2.59, 7.485], [7.674, 6.839, 9.597], [5.761, 1.944, 12.861], [9.527, 10.202, 8.947], [7.733, 5.661, 10.715], [0.786, 3.398, 5.449], [3.413, 5.064, 11.63], [2.628, 10.187, 13.195], [10.153, 9.479, 10.227], [3.23, 8.527, 10.384], [0.616, 5.868, 11.258], [2.064, 4.099, 7.787], [3.781, 9.704, 9.407], [2.369, -0.046, 14.747], [1.741, 9.798, 5.813], [8.545, 4.282, 10.903], [8.673, 8.107, 7.255], [3.147, 9.31, 8.011], [0.352, 7.408, 11.64], [5.357, 8.952, 11.37], [6.932, 9.16, 11.657], [3.262, 2.797, 5.748], [2.335, 5.307, 8.857], [7.556, 8.216, 10.444], [9.565, 9.466, 12.797], [6.705, 1.797, 11.561], [7.12, 8.667, 13.14], [0.245, 10.005, 6.347], [3.436, 2.675, 23.585], [9.691, 2.673, 19.962], [4.698, 7.376, 17.834], [0.994, 2.674, 23.646], [5.912, 2.457, 18.251], [2.144, 4.423, 23.22], [8.644, 7.923, 21.631], [7.971, 0.41, 17.06], [10.055, 6.173, 22.121], [8.685, 9.678, 23.582], [7.457, 6.407, 19.498], [9.985, 6.225, 20.007], [4.663, 4.264, 17.912], [1.268, 2.572, 16.174], [1.886, 8.002, 18.271], [8.684, 2.678, 23.584], [6.243, 2.675, 23.639], [2.143, 0.923, 23.219], [5.924, 0.926, 21.821], [1.994, 2.654, 19.715], [7.39, 4.425, 23.213], [5.96, 5.841, 18.246], [0.994, 9.672, 23.644], [10.057, 2.675, 22.116], [8.646, 0.932, 21.628], [9.196, 6.026, 16.038], [3.273, 4.357, 19.494], [1.821, 0.791, 17.978], [4.718, 6.023, 19.996], [9.579, 9.817, 19.976], [2.143, 7.922, 23.222], [3.864, 2.39, 14.763], [8.698, 4.638, 19.574], [4.805, 6.176, 22.111], [5.919, 4.426, 21.822], [7.39, 7.924, 23.214], [9.598, 7.338, 17.787], [0.616, 2.702, 18.171], [3.396, 0.926, 21.634], [7.559, 9.172, 18.052], [6.243, 6.176, 23.637], [3.436, 9.678, 23.591], [0.843, 6.228, 18.334], [3.395, 7.929, 21.634], [3.48, 7.744, 19.407], [7.393, 0.926, 23.211], [0.672, 0.924, 21.83], [10.059, 9.673, 22.115], [9.005, 4.363, 14.995], [2.763, 1.334, 16.193], [0.735, 6.175, 16.256], [4.806, 2.675, 22.112], [1.915, 4.432, 17.968], [9.861, 4.458, 17.961], [7.061, 4.022, 18.709], [0.67, 4.426, 21.834], [0.996, 6.173, 23.652], [3.439, 6.176, 23.588], [7.243, 1.201, 19.081], [6.244, 9.676, 23.639], [6.745, 1.887, 16.532], [4.077, 9.677, 19.862], [8.641, 4.431, 21.629], [3.392, 4.429, 21.632], [8.685, 6.174, 23.593], [4.599, 2.549, 19.959], [0.672, 7.92, 21.833], [3.242, 0.986, 19.45], [4.805, 9.676, 22.116], [8.621, 8.082, 19.336], [9.065, 7.443, 14.758], [5.921, 7.926, 21.822], [2.789, 5.188, 15.636], [8.412, 10.201, 15.297], [9.588, 1.209, 17.898], [1.286, 1.926, 10.91], [-0.254, 2.723, 14.127], [4.231, 1.344, 17.638], [0.528, 9.088, 16.482], [8.89, 1.005, 19.746], [5.871, 8.36, 15.962], [6.621, 4.095, 14.936], [7.251, 0.274, 11.444], [7.139, 6.078, 16.619], [2.246, 6.082, 19.828], [8.557, 8.943, 14.114]]}, "run_times": ["melt and quench of 2 cells with the learned potential PET-MAD, 64 runs (158 atoms): 2,006 to 5,754 s each on 4 vCPUs (AMD EPYC, Intel Xeon).", "r²SCAN relaxation, 123 runs (158 atoms): 98 to 1,261 s each on 16 vCPUs (AMD EPYC, Intel Xeon).", "HSE06 single point, 4 runs (158 atoms): 378 to 661 s each on 16 vCPUs (AMD EPYC, Intel Xeon)."]}